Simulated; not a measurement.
{"formula": "BaAl2O4", "space_group": "P6_3", "property": "band gap under pressure", "method": {"name": "r²SCAN, from cells of slightly less and more volume with the shape and atoms relaxed, at 0 K", "program": "dft", "known_error": "In our tests of r²SCAN on nine mostly stiff crystals without moments, the gap's dE/d ln V was on average 1.0 eV from the measured one and its dE/dP 7 meV per GPa, though a soft crystal's error per GPa can be many times that."}, "notes": ["The remaining notes are on the crystal's structure and ground state.", "The gap in r²SCAN is typically 20 to 30% too narrow, by our tests."], "values": {"gap_slope_with_pressure_meV_per_GPa": 47.0, "gap_slope_with_log_volume_eV": -4.32, "least_direct_gap_slope_with_log_volume_eV": -4.65, "hydrostatic_bulk_modulus_GPa": 92.0}, "structure": {"cell": {"a": 10.458, "c": 8.788}, "sites": [["Ba", "2a", 0, 0, 0], ["Ba", "6c", 0.0078, 0.5008, 0.0123], ["Al", "2b", "1/3", "2/3", 0.202], ["Al", "2b", "1/3", "2/3", 0.801], ["Al", "6c", 0.1538, 0.328, 0.705], ["Al", "6c", 0.1551, 0.3311, 0.3183], ["O", "2b", "1/3", "2/3", 1.0015], ["O", "6c", -0.0031, 0.8196, 0.7342], ["O", "6c", -0.0004, 0.3135, 0.801], ["O", "6c", 0.1108, 0.3211, 0.5116], ["O", "6c", 0.1819, 0.6847, 0.744], ["O", "6c", 0.1793, 0.5009, 0.2567]], "relaxed_in": "r²SCAN", "starting_structure": "a measured one from the Crystallography Open Database"}, "ground_state": {"method": "r²SCAN", "program": "dft", "energy_above_hull_meV_per_atom": 0, "band_gap_eV": 4.76, "magnetic_order": "none"}, "notes_on_the_results": {"notes": ["With 2% less and more volume (steps of 0.02 in ln V), and the shape and atoms relaxed, the pressure changes by +1.91 and −1.77 GPa, which is a bulk modulus of 92.0 GPa. Each 1% of volume changes a by 0.33% and c by 0.34%.", "The r²SCAN gap changes by +88 meV when squeezed and by −85 meV when stretched, so dE/d ln V is −4.32 eV and dE/dP is 47.0 meV per GPa.", "The least direct gap changes by +95 meV when squeezed and by −91 meV when stretched, so its dE/d ln V is −4.65 eV and its dE/dP is 50.5 meV per GPa."]}, "run_times": {"this_property": ["r²SCAN relaxation in a fixed cell, 5 runs (56 atoms, 80 k-points): from 78 s (4 steps) to 3.0 min (6 steps) on 16 vCPUs, summing to 11 min.", "r²SCAN single point with band energies, 3 runs (56 atoms, 3×3×3 k-mesh, bands at 23 k-points): 42 to 93 s each on 16 vCPUs, summing to 3.4 min.", "Together these used 3.7 vCPU-hours."]}}